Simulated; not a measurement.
{"subject": "InSb with Ge on 1.56% of the In sites (2.3×10²⁰ cm⁻³)", "series": ["Dopants on 1.56% of the In sites of InSb (2.3×10²⁰ cm⁻³)", "Ge on In in InSb"], "host": {"name": "InSb", "space_group": "F-43m", "conventional_vectors_ang": {"a": [6.521, 0.0, 0.0], "b": [0.0, 6.521, 0.0], "c": [0.0, 0.0, 6.521]}, "about": "Its lattice was relaxed beforehand in our DFT code, with r²SCAN+rVV10.", "conduction_edge_at": "Γ", "valence_edge_at": "Γ"}, "cell": {"about": "One neutral dopant in a periodic cell with the undoped lattice, so the dopants form an ordered array, all of them substitutional, with no pairs, clusters or compensating defects. It doesn't show whether so much can be dissolved, or how much of it would be active in a real sample. In particular, one neutral dopant can't form a negative DX centre by taking another's electron.", "formula": "In63Sb64Ge", "nearest_dopants_apart_ang": 18.4, "vectors_ang": [[0.0, 13.041, 13.041], [13.041, 0.0, 13.041], [13.041, 13.041, 0.0]]}, "structure": {"method": "r²SCAN in VASP 6.6.1 (our patched build), on a k-mesh of 3×3×3, through Γ, with our own optimiser. PBEsol first relaxed 6 starts with no symmetry in a cell of 64 atoms: the dopant on its site, with its neighbours moved out or in, with a bond broken in either of two ways, and shaken. r²SCAN then relaxed the lowest few there, each with the symmetry that it nearly had, and the best once more with no symmetry and a bond stretched. The lowest, and up to three others that might be lower at this concentration, were then relaxed in this cell. A form with less symmetry is taken only if it's lower by about 0.03 eV. In r²SCAN, a dopant whose valence differs from the replaced atom's began with a moment, and unless one is given lost it, or was lower without it. A hybrid's own relaxation, which wasn't run, might trap a carrier that this leaves free.", "site": "In site, beside 4 Sb", "point_group": "-43m", "keeps_the_site's_symmetry": true, "dopant's_move_ang": 0.0, "bonds_ang": ["Sb 2.731", "Sb 2.731", "Sb 2.731", "Sb 2.731"], "the_replaced_atom's_bonds_ang": ["Sb 2.824", "Sb 2.824", "Sb 2.824", "Sb 2.824"], "atoms_near_the_dopant_ang": ["Ge 0.000 0.000 0.000", "Sb 1.577 -1.577 -1.577", "Sb -1.577 -1.577 1.577", "Sb 1.577 1.577 1.577", "Sb -1.577 1.577 -1.577"]}, "lattice_strain": {"no_result": "It's left out, as this cell's k-mesh is too coarse. "}, "bands": {"method": "Each method is a self-consistent run in VASP 6.6.1 (our patched build) on the structure above, with a Gaussian smearing of 0.08 eV and no spin–orbit coupling. Our own script unfolds its orbitals by projecting them on the host's Bloch states. A doped cell's band edge is where most of the weight of the host's edge state has gone, so the dopant's own states may lie in the gap beyond it. Where the dopant splits degenerate states, an edge or valley is the mean of those that fold onto one k-point of the cell. Changes are from the same cell with no dopant, and an edge's own shift is against the mean potential at the cores of the host's atoms beyond the dopant's neighbours. A share on an atom is that of the weight within all the atoms' spheres. Carriers count as free where over half of their orbital (or 35%, if that gives a whole number of them) lies on the host's few states nearest the edge, or nearly all on its nearest dozen, and the edge itself holds some. Two filled orbitals that share one such state evenly count as one. The plane waves reach 430 eV, with the PAW files Ge_d_GW, In_d_GW and Sb_GW.", "known_error": "Which of a dopant's carriers are bound, and its own levels, weren't checked against measurements, and one dopant in a cell can't be a mixture of charge states. Mo on 6.25% of In₂O₃'s In sites has no free electrons here in HSE06, though measured Mo-doped films have 2 to 5×10²⁰ cm⁻³. In our tests on F in ZnO and Al in Si, a cutoff of 620 eV with finer grids moved the meta-GGAs' change of gap, Fermi level and mass by at most 1%. For Al in 54 atoms of Si, a finer k-mesh moved HSE06's by 3%, 1% and under 1%. The array's shape matters. For 147 dopants in two shapes of cell, scaled to one concentration, r²SCAN's change of gap differed by a median of 0.012 eV (28% of it), and for one in ten by over 0.04 eV, or more than its own size. ", "r²SCAN, a meta-GGA": {"k_mesh": "3×3×3, through Γ", "spin": "It was started with a moment, and lost it.", "outcome": "The dopant mixes so strongly with the host's conduction band that its electrons are neither clearly free nor clearly bound, so they are given no number, Fermi level or mass.", "conduction_edge": {"note": "It isn't well defined, since the dopant spreads its weight over levels that lie well apart.", "split_between": [{"shift_eV": -0.138, "weight_percent": 81}, {"shift_eV": 0.366, "weight_percent": 16}]}, "valence_edge": {"shift_eV": -0.015, "weight_kept_percent": 99, "on_the_dopant_percent": 0.1}, "conduction_band_at_the_level_that_one_electron_for_each_dopant_would_reach": {"slope_over_the_undoped_band's": 1.01, "at_each_pair_of_k_points": [1.01, 1.01, 1.0], "with_only_the_seven_nearest_put_down_to_the_array": 1.01, "with_the_array's_own_slowing": 1.01, "weight_kept_percent": 94, "on_the_dopant_percent": 2.0, "mostly_in_its_shell": "s", "on_the_replaced_atom_when_undoped_percent": 0.8}}, "TASK, a meta-GGA made for band gaps": {"k_mesh": "3×3×3, through Γ", "spin": "It was started with a moment, and lost it.", "outcome": "The dopant mixes so strongly with the host's conduction band that its electrons are neither clearly free nor clearly bound, so they are given no number, Fermi level or mass.", "conduction_edge": {"note": "It isn't well defined, since the dopant spreads its weight over levels that lie well apart.", "split_between": [{"shift_eV": -0.161, "weight_percent": 80}, {"shift_eV": 0.397, "weight_percent": 18}]}, "valence_edge": {"shift_eV": -0.016, "weight_kept_percent": 99, "on_the_dopant_percent": 0.1}, "conduction_band_at_the_level_that_one_electron_for_each_dopant_would_reach": {"slope_over_the_undoped_band's": 1.01, "at_each_pair_of_k_points": [1.01, 1.01, 1.0], "with_only_the_seven_nearest_put_down_to_the_array": 1.01, "with_the_array's_own_slowing": 1.01, "weight_kept_percent": 97, "on_the_dopant_percent": 2.3, "mostly_in_its_shell": "s", "on_the_replaced_atom_when_undoped_percent": 0.8}}, "LAK, a meta-GGA made for gaps and bonding": {"k_mesh": "3×3×3, through Γ", "spin": "It was started with a moment, and lost it.", "outcome": "The dopant mixes so strongly with the host's conduction band that its electrons are neither clearly free nor clearly bound, so they are given no number, Fermi level or mass.", "conduction_edge": {"note": "It isn't well defined, since the dopant spreads its weight over levels that lie well apart.", "split_between": [{"shift_eV": -0.163, "weight_percent": 74}, {"shift_eV": 0.291, "weight_percent": 23}]}, "valence_edge": {"shift_eV": -0.015, "weight_kept_percent": 99, "on_the_dopant_percent": 0.2}, "conduction_band_at_the_level_that_one_electron_for_each_dopant_would_reach": {"slope_over_the_undoped_band's": 0.98, "at_each_pair_of_k_points": [0.98, 0.98, 0.97], "with_only_the_seven_nearest_put_down_to_the_array": 0.97, "with_the_array's_own_slowing": 0.94, "weight_kept_percent": 90, "on_the_dopant_percent": 1.7, "mostly_in_its_shell": "s", "on_the_replaced_atom_when_undoped_percent": 0.8}}, "no_result": {"HSE06": "It wasn't run in this cell."}}, "run_times": ["PBEsol relaxation of a doped cell in VASP, 6 runs (64 atoms): 110 to 296 s each on 16 vCPUs (AMD EPYC, Intel Xeon).", "r²SCAN relaxation of a doped cell in VASP, 4 runs (64 to 128 atoms): 811 to 7,128 s each on 32 vCPUs (AMD EPYC, Intel Xeon).", "r²SCAN bands of the doped cell in VASP, 2 runs (128 atoms): 5,166 to 19,451 s each on 32 vCPUs (AMD EPYC, Intel Xeon).", "r²SCAN bands of the undoped cell in VASP (128 atoms): 8,755 s on 32 vCPUs (AMD EPYC).", "r²SCAN bands of the undoped cell with carriers in a uniform background in VASP (128 atoms): 7,658 s on 32 vCPUs (AMD EPYC).", "TASK bands of the doped cell in VASP (128 atoms): 15,870 s on 32 vCPUs (AMD EPYC).", "TASK bands of the undoped cell in VASP (128 atoms): 7,774 s on 32 vCPUs (AMD EPYC).", "TASK bands of the undoped cell with carriers in a uniform background in VASP (128 atoms): 8,565 s on 32 vCPUs (AMD EPYC).", "LAK bands of the doped cell in VASP (128 atoms): 15,379 s on 32 vCPUs (AMD EPYC).", "LAK bands of the undoped cell in VASP (128 atoms): 6,237 s on 32 vCPUs (AMD EPYC).", "LAK bands of the undoped cell with carriers in a uniform background in VASP (128 atoms): 7,946 s on 32 vCPUs (Intel Xeon).", "r²SCAN stress of the doped cell in VASP (128 atoms): 17,293 s on 32 vCPUs (AMD EPYC).", "r²SCAN stress of the undoped cell in VASP (128 atoms): 7,283 s on 32 vCPUs (Intel Xeon)."]}